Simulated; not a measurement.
{"fragment": "N2H4", "formula": "H4N2", "covered_by": "CH2CHCH2*, 3 in the cell, or 2.9 a nm²", "face": "Ru(0001)", "about": "Part of a network of reactions for the thermal atomic layer deposition of Ru on itself. The slab was cut from the crystal at rev-vdW-DF2's lattice (a = 2.711, c = 4.276 Å), and is 6.4 Å thick, with its lowest 50% of atoms held. In rev-vdW-DF2's tests of this slab with Cl, CO and an adatom, a finer k-mesh than the energies' moved an energy of adsorption by up to 0.01 eV (0.5%), a wider cell (where the site was the same) by 0.01 eV (0.6%), and more held layers by 0.07 eV (3.3%), where the percentages are of those energies' mean size.", "method": "Plane-wave PAW DFT in our DFT code. rev-vdW-DF2 made the structures and vibrations, from starts that learned potentials proposed, and r²SCAN+rVV10, optB88-vdW and RPBE are single points on those structures. optB88-vdW is close kin to rev-vdW-DF2, so their agreement shows little. RPBE has no dispersion, so it binds large fragments too weakly, to the slab and to each other. A star marks what is adsorbed. Energies are electronic, with no zero-point energy unless they say so. PET-MAD ran with D3 dispersion. The slab is Ru64, with its lowest 32 atoms held, in a cell of 1.02 nm² by 22.5 Å, with a dipole correction. Its k-mesh is 2×2 shifted for structures and 3×3 shifted for energies, which are extrapolated from a Gaussian smearing of 0.2 eV. Each energy had a search for lower electronic states. rev-vdW-DF2's also tested for a magnet, and the other methods have spin only where it found one. In a bond or a structure the slab's atoms are marked (s) and the layer's (l), and z is from the slab's highest atom under the layer alone. Atoms count as bonded within 1.22 times the sum of their covalent radii plus 0.1 Å, and hollows of different stacking aren't told apart. Wavenumbers are with the slab held still, so by the reduced mass the stretch of a bond to one of its atoms is too low, by up to about half where that atom is much the lighter. The layer is held still too, so the stretch of a heavy atom's bond to one of its light atoms can be several times too low. The layer's copies are spectators, and whatever the equation names is added to them. Every structure has that same count, which stay whole on the slab but are arranged anew, and its energy is taken against the layer alone, as its own search arranged it, which needn't be the lowest way. What is added can squeeze the spectators into the rest of a small cell, which can cost more than on a wide face at this coverage. Only a metal atom that is added, bare or in a complex, may bond to spectators, and not if one of its ligands is their like. Any other bond to one counts as another species, and so as another step. Whether such a layer would form, or last at a process's temperature, isn't tested here.", "the_layer_alone_in_rev-vdW-DF2": {"copies_by_their_bonds": {"C to 1 Ru (×3)": 2, "C to 1 Ru; C to 2 Ru (×2)": 1}}, "known_errors": ["Against 9 binding energies of H, O and small molecules on Ru, Rh and Ir, derived from measurements, the mean absolute error was 0.33 eV (29% of the mean size) in rev-vdW-DF2, 0.49 (43%) in r²SCAN+rVV10, 0.33 (29%) in optB88-vdW and 0.29 (25%) in RPBE. In rev-vdW-DF2, all of them were too strong. RPBE's error is mostly that of NH₃ and two alkanes, which it binds too weakly or not at all. In rev-vdW-DF2, 7 differences between them of over 0.2 eV (0.61 on average) were 25% off, and 100% had the right sign. So rev-vdW-DF2 missed our pass mark (0.2 eV and 25%, with differences under 50% off and 85% right in sign). Trends between faces are barely tested. No measured case had a halogen, a precursor or a large ligand, or was on Mo or a compound.", "That check is of clean faces. Among spectators only two values were checked, water's binding among O on Ru and CO's barrier to burning among O on Rh (with 0.44 of a layer, against the measured 0.5), and the mean absolute error was 0.18 eV (20% of the mean size) in rev-vdW-DF2, 0.33 (37%) in r²SCAN+rVV10, 0.18 (21%) in optB88-vdW and 0.27 (30%) in RPBE. These are too few for a pass.", "A lower arrangement may exist. A fragment that is no step's reactant has seldom had such a start.", "Of 161 random states and tops on covered faces, a search twice as long from another seed found one lower by over 0.1 eV for 29 (18%), by 1.12 eV at most, and only a higher one for 25. It found one for 1 of the 2 that had none.", "In 14 random cases with no spin in the narrower cells, VASP's r²SCAN+rVV10 gave the saddles' heights over their two ends within 0.008 eV of this program's on average (1.0% of their mean size), and 0.04 eV at worst."], "search": "The learned potential PET-MAD relaxed 72 starts, and then 32 changes to the lowest. Another learned potential relaxed the lowest again. DFT relaxed 5 of the proposed structures.", "reaction": "N2H4(g) → N2H4*", "its_energy_eV": {"covered": {"rev-vdW-DF2": -1.14, "r²SCAN+rVV10": -1.29, "optB88-vdW": -1.1, "RPBE": 0.0, "range": "1.29 eV, 146% of their mean size (0.19 eV without RPBE)", "signs": "too near zero to tell"}, "clean": {"rev-vdW-DF2": -1.74, "r²SCAN+rVV10": -1.91, "optB88-vdW": -1.68, "RPBE": -0.78}}, "rise_from_the_clean_face_eV": {"rev-vdW-DF2": 0.6, "r²SCAN+rVV10": 0.62, "optB88-vdW": 0.57, "RPBE": 0.79, "range": "0.22 eV, 34% of their mean size (0.05 eV without RPBE)", "signs": "agree"}, "in_rev-vdW-DF2": {"bonded": "N to 1 Ru (×2)", "bonded_on_the_clean_face": "N to 1 Ru (×2)", "bonds_to_the_slab_Å": {"N1–Ru(s)": [2.23], "N4–Ru(s)": [2.23]}, "own_bonds_Å": {"N1–H2": 1.03, "N1–H3": 1.03, "N1–N4": 1.46, "N4–H5": 1.03, "N4–H6": 1.03}, "bader_charge_e": 0.11, "bader_charges_e": {"N1": -0.68, "H2": 0.36, "H3": 0.37, "N4": -0.68, "H5": 0.36, "H6": 0.38}, "work_function_eV": {"the_layer_alone": 3.92, "with_it": 3.22}, "wavenumbers_cm-1": "129 162 171 280 370 453 508 882 1010 1034 1150 1321 1514 1523 3186 3221 3298 3320", "to_the_nearest_spectators_Å": ["H2–H(l) 2.22", "H3–H(l) 2.67", "H5–H(l) 2.97"], "structure_Å": "N1 0.00 0.00 2.11; H2 0.67 -0.18 2.88; H3 -0.84 -0.59 2.24; N4 -0.45 1.39 2.11; H5 -1.16 1.56 2.83; H6 0.38 1.98 2.28; Ru(s) 0.47 -0.45 -0.03; Ru(s) -0.88 1.85 -0.03; H(l) 2.18 -1.76 2.49; H(l) -1.46 -3.17 1.98; H(l) -4.03 1.52 2.08"}, "run_times": ["a search for a fragment's layers with the learned potential PET-MAD (136 atoms): 3,846 s on 16 vCPUs (AMD EPYC).", "anneals by molecular dynamics, and relaxations with a learned potential, and not DFT (88 atoms): 125 s on one shared H100.", "relaxations with a learned potential, and not DFT, 2 runs (88 to 94 atoms): 1 to 2 s each on one shared H100.", "rev-vdW-DF2 relaxation of a slab in our DFT code, 9 runs (88 to 94 atoms): 64 to 205 s each on 16 vCPUs (AMD EPYC, Intel Xeon).", "rev-vdW-DF2 single point on a slab in our DFT code, with a search for lower electronic states, 4 runs (88 to 94 atoms): 33 to 490 s each on 16 vCPUs (AMD EPYC).", "a search for a fragment's poses with the learned potential PET-MAD (70 atoms): 143 s on 16 vCPUs (AMD EPYC).", "a search for a fragment's poses among spectators with the learned potential PET-MAD (94 atoms): 418 s on 16 vCPUs (Intel Xeon).", "r²SCAN+rVV10 single point on a slab in our DFT code, with a search for lower electronic states, 2 runs (88 to 94 atoms): 126 to 179 s each on 16 vCPUs (AMD EPYC, Intel Xeon).", "optB88-vdW single point on a slab in our DFT code, with a search for lower electronic states, 2 runs (88 to 94 atoms): 93 to 106 s each on 16 vCPUs (Intel Xeon).", "RPBE single point on a slab in our DFT code, with a search for lower electronic states, 2 runs (88 to 94 atoms): 66 to 78 s each on 16 vCPUs (AMD EPYC, Intel Xeon).", "rev-vdW-DF2 force constants of an adsorbate by finite differences in our DFT code (94 atoms): 398 s on 16 vCPUs (AMD EPYC)."]}